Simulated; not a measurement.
{"formula": "EuIrGe3", "space_group": "I4mm", "property": "relaxed structure and ground state", "method": {"name": "r²SCAN+D3", "program": "dft", "in_general": "The crystal is relaxed with density functional theory in a plane-wave PAW code, using r²SCAN+D3, with spin. That is r²SCAN, a meta-GGA functional, with the D3(BJ) correction for dispersion forces. DFT starts from a learned potential's guess (PET-MAD or PET-OMat) where that lies near the starting structure, and from the starting structure too where the guess goes far. A few collinear magnetic orders are tried wherever a moment survives, and the relaxation keeps the starting symmetry unless such an order lowers it. All this is at 0 K, for perfectly ordered crystals, without zero-point energy, spin–orbit coupling or a Hubbard U. D3 adds an attraction between pairs of atoms, whose strength goes by their elements and their numbers of neighbours. It is used with Becke–Johnson damping and without its three-body term. D4 has one, but its pair terms differ too, since they depend on charges and have other fitted numbers. In the binding between layers, chains or molecules, that difference outweighed the triples in about half of 38 crystals that we compared. For some elements the pairs' strength can change abruptly with the number of neighbours, which put steps of up to 75 meV per atom in the energies of their measured crystals as we scaled the cells. Such steps turned up with Cr, Mn, Fe, Co, Ni, Ge, Mo, Tc, Ru, Pd, In, Sn, W, Re, Tl and Pb, though seldom with some of them.", "caveats": ["r²SCAN puts Eu's filled 4f levels too high, which narrows the gap of a compound of divalent Eu or closes it, and its volume can be 5% too small. It also binds trivalent Eu too weakly, by about 0.6 eV for each Eu atom beyond its usual error, in our test against measurement."]}, "notes": ["r²SCAN puts Eu's filled 4f levels too high, which narrows the gap of a compound of divalent Eu or closes it, and its volume can be 5% too small. It also binds trivalent Eu too weakly, by about 0.6 eV for each Eu atom beyond its usual error, in our test against measurement.", "The dispersion term of r²SCAN+D3 can change abruptly with an atom's number of neighbours. As we scaled measured crystals' cells, this put steps of up to 5 meV per atom in the energies of some with Ge. We didn't check this crystal or its elements' references for such a step. One could make its cell and energy wrong."], "values": {"volume_Å3_per_atom": 19.38, "density_g_per_cm3": 9.63, "formation_energy_eV_per_atom": -0.661, "band_gap_eV": 0.0, "magnetic_order": "antiferromagnetic", "net_spin_moment_μB_per_formula_unit": 0.0, "largest_atomic_spin_moment_μB": 6.75}, "structure": {"cell": {"a": 4.4, "c": 10.008}, "sites": [["Eu", "2a", 0, 0, 0], ["Ir", "2a", 0, 0, 0.3467], ["Ge", "2a", 0, 0, 0.5841], ["Ge", "4b", 0, 0.5, 0.2413]], "relaxed_in": "r²SCAN+D3", "starting_structure": "a calculated one from the Materials Project", "before_relaxation": {"space_group": "I4mm", "cell": {"a": 4.472, "c": 10.135}, "sites": [["Eu", "2a", 0, 0, 0], ["Ir", "2a", 0, 0, 0.3474], ["Ge", "2a", 0, 0, 0.584], ["Ge", "4b", 0, 0.5, 0.2447]]}}, "notes_on_the_results": {"notes": ["Relaxed EuIrGe₃: space group I4mm, 5 atoms in the primitive cell, 19.38 Å³ per atom, 9.63 g/cm³", "Neighbours: Eu has 12 Ge (4 at 3.22, 4 at 3.27 and 4 at 3.40 Å) and 5 Ir at 3.47 Å. Ir has 5 Ge (1 at 2.38 and 4 at 2.44 Å) and 5 Eu at 3.47 Å. Ge1 has 1 Ir at 2.38 Å, 4 Ge at 2.71 Å and 4 Eu at 3.22 Å. Ge2 has 2 Ir at 2.44 Å (129° apart), 2 Ge at 2.71 Å and 4 Eu (2 at 3.27 and 2 at 3.40 Å) [4 more Ge at 3.11 Å].", "Formation energy: −0.661 eV per atom, from distorted bcc Eu (space group Cmme, antiferromagnetic in r²SCAN+D3), fcc Ir (space group Fm-3m) and Ge (space group Fd-3m).", "Magnetism: antiferromagnetic, with no net moment. Spins are opposed in half of the Eu–Eu pairs at 4.40 Å and in half at 5.89 Å. The spins form alternating (101) layers, 4.0 Å apart. The moments within atomic spheres, whose radii are about 0.4 of each atom's shortest bond and so grow with it, are Eu ±6.75 μB.", "This is the lowest state found from four collinear starts. On the structure relaxed from parallel spins, rougher runs with fewer k-points give the states these energies in meV per Eu, by the share of Eu–Eu pairs that are opposed: this order (half at 4.40 Å and half at 5.89 Å), −7.6; all at 4.40 Å and half at 5.89 Å, −7.1; none at 4.40 Å and all at 5.89 Å, −7.0; parallel, 0. With the full k-points, and relaxed only where that promised a gain, this state lies 8.4 meV per Eu below parallel spins. Relaxing this order promised next to no gain, so its structure is the one to which the parallel start relaxed.", "Band gap (r²SCAN+D3): none, so it is a metal. The density of states at the Fermi level, averaged over about 0.1 eV, is 0.46 per eV per atom."]}, "run_times": {"this_calculation": ["r²SCAN+D3 single point, 9 runs (spin-polarised): from 8 s (5 atoms, 5×5×5 k-mesh) to 40 s (10 atoms, 216 k-points, light settings) on 4 vCPUs (Intel Xeon), summing to 3.2 min.", "r²SCAN+D3 single point, 2 runs (10 atoms, spin-polarised): 15 s (256 k-points, light settings) and 21 s (512 k-points) on 16 vCPUs (AMD EPYC).", "r²SCAN+D3 relaxation (5 atoms, 400 k-points, spin-polarised, 6 steps): 32 s on 4 vCPUs (Intel Xeon).", "r²SCAN+D3 single point with band energies (10 atoms, 512 k-points, bands at 314 k-points, spin-polarised): 48 s on 16 vCPUs (AMD EPYC).", "s-dftd3, D3 dispersion energies at several volumes (5 atoms): 2 s on 4 vCPUs (AMD EPYC).", "Together these used 37 vCPU-minutes."]}}